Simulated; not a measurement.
{"formula": "NbO2", "space_group": "P-1", "property": "orbital make-up of the electronic states", "method": {"name": "r²SCAN, with Löwdin's projections of the states", "program": "our DFT code", "known_error": "In our tests on 61 crystals, our DFT code and VASP agreed within 0.05 eV on a centre and 1 point on a share nine times in ten, but another choice of orbitals often changes a share by 10 to 60% of itself, and typically moves a centre by 0.1 eV, or by 0.3 for an early metal's d and 0.7 for a metal's p."}, "notes": ["Our DFT code projects the states on free atoms' orbitals, made orthogonal by Löwdin's method, and our own script averages over energy, so counts and shares are approximate.", "A shell's centre is the mean energy of the middle 80% of its filled states, over all its element's atoms, and its marks are the means around their 10% and 90% points. Its count includes its share of the bonds, so a formally empty shell has one too.", "What a shell has below the lowest energy that is counted, as in the 2s bands of N, O and F, is left out, so its count can be short.", "Energies are from the Fermi level, and states are counted down to −12 eV. A shell may have gaps between its marks, so its centre is a mean and needn't be a level. Weight in a distant band can pull a mark far out, and the centre too.", "Densities of states are of both spins, and are converged to about 5%, except beside narrow peaks and in dips. Those at the Fermi level are averaged over about 0.1 eV, so beside a steep edge they take in its tail.", "The rest of the states lies in shells that aren't named, such as most elements' outer s, or in no orbital, as between the atoms. Most metals' empty p shells aren't projected on, so their neighbours' counts and shares take in part of that weight."], "values": {"filled_shells": {"Nb 4d": {"electrons_per_atom": 2.9, "centre_eV": -5.52, "lower_mark_eV": -8.2, "upper_mark_eV": -0.8}, "O 2p": {"electrons_per_atom": 4.8, "centre_eV": -6.0, "lower_mark_eV": -8.0, "upper_mark_eV": -4.3}}, "states_at_the_fermi_level_per_eV_per_atom": 0.23, "mean_states_per_eV_per_atom_in_ranges_from_the_fermi_level": {"−1.5 to 0 eV": 0.18, "−0.3 to 0 eV": 0.18, "0 to 0.3 eV": 0.31, "0 to 1.5 eV": 0.62}, "shares_at_the_fermi_level_percent": {"Nb 4d": 84, "O 2p": 14, "the rest": 2}, "states_at_the_fermi_level_per_eV_per_atom_of_its_element": {"Nb 4d": 0.58, "O 2p": 0.049}}, "structure": {"cell": {"a": 5.118, "b": 5.162, "c": 5.438, "alpha": 101.13, "beta": 105.8, "gamma": 116.79}, "sites": [["Nb", "1a", 0, 0, 0], ["Nb", "2i", 0.1539, 0.7878, 0.5154], ["O", "2i", 0.0662, 0.3911, 0.2447], ["O", "2i", 0.1941, 0.2002, 0.7603], ["O", "2i", 0.3979, 0.0674, 0.2808]], "relaxed_in": "r²SCAN", "starting_structure": "a calculated one from the Alexandria database"}, "ground_state": {"method": "r²SCAN", "program": "our DFT code", "energy_above_hull_meV_per_atom": 89, "magnetic_order": "none"}, "notes_on_the_results": {"notes": ["Within 1.5 eV of the Fermi level the density of states, per eV and atom and averaged over about 0.1 eV, is highest (0.97) at +0.90 eV. Within 1.5 eV of the Fermi level it is lowest (0.012) at −0.95 eV.", "The remaining notes are on the crystal's structure and ground state.", "The crystal lies 89 meV per atom above another structure of this formula, one from the Materials Project in space group I4_1/a."]}, "run_times": {"this_property": ["Our DFT code, r²SCAN single point with density of states (9 atoms, 504 k-points, 3,360-point k-mesh for the density of states): 40 s on 16 vCPUs (AMD EPYC)."]}}